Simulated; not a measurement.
{"formula": "Eu2O2(SO4)", "space_group": "C2/c", "property": "relaxed structure and ground state", "method": {"name": "PBE", "program": "dft", "in_general": "The crystal is relaxed with density functional theory in a plane-wave PAW code, using PBE, a GGA functional, with spin. DFT starts from a learned potential's guess (PET-MAD or PET-OMat) where that lies near the starting structure, and from the starting structure too where the guess goes far. A few collinear magnetic orders are tried wherever a moment survives, and the relaxation keeps the starting symmetry unless such an order lowers it. All this is at 0 K, for perfectly ordered crystals, without zero-point energy, spin–orbit coupling, a Hubbard U or long-range dispersion forces.", "caveats": ["The ground state's runs didn't search the filling of the open d or f shell, so a state of lower energy, perhaps with a gap, may have been missed."]}, "caution": "Some of these results are doubtful; see the notes after them.", "structure": {"cell": {"a": 13.806, "b": 4.256, "c": 8.276, "beta": 107.88}, "sites": [["Eu", "8f", 0.1703, 0.0084, 0.0843], ["S", "4e", 0, 0.4411, 0.25], ["O", "8f", 0.0006, 0.2338, 0.3971], ["O", "8f", 0.0936, 0.3629, 0.7969], ["O", "8f", 0.2458, 0.4817, 0.6231]], "relaxed_in": "PBE", "starting_structure": "a measured one from the Crystallography Open Database", "before_relaxation": {"space_group": "C2/c", "cell": {"a": 13.67, "b": 4.193, "c": 8.139, "beta": 107.46}, "sites": [["Eu", "8f", 0.1698, 0.0046, 0.0847], ["S", "4e", 0, 0.4598, 0.25], ["O", "8f", 0.0003, 0.2309, 0.3951], ["O", "8f", 0.0925, 0.3553, 0.7958], ["O", "8f", 0.2461, 0.4889, 0.6237]]}}, "values": {"volume_Å3_per_atom": 12.86, "density_g_per_cm3": 6.2, "formation_energy_eV_per_atom": -2.328, "band_gap_eV": 0.0, "magnetic_order": "ferromagnetic", "net_spin_moment_μB_per_formula_unit": 12.0, "largest_atomic_spin_moment_μB": 6.04}, "measured": ["Measured at an unlisted temperature: a = 13.670 Å, b = 4.193 Å, c = 8.139 Å and β = 107.46° (Zeitschrift für anorganische und allgemeine Chemie 628, 2171, 2002; COD 1531329). The relaxed volume is 4.0% larger. In the measured cell, the relaxed fractional coordinates put every atom within 0.08 Å of its measured place."], "notes_on_the_results": {"notes": ["Relaxed Eu₂O₂(SO₄): space group C2/c, 18 atoms in the primitive cell, 12.86 Å³ per atom, 6.20 g/cm³", "Neighbours: Eu has 8 O at 2.31 to 2.80 Å [1 more O at 3.15 Å]. S has 4 O (2 at 1.49 and 2 at 1.50 Å). O1 has 1 S at 1.50 Å and 2 Eu at 2.59 Å. O2 has 1 S at 1.49 Å and 2 Eu at 2.74 and 2.80 Å. O3 has 4 Eu at 2.31 to 2.39 Å. The shortest Eu–Eu distance is 3.59 Å.", "Formation energy: −2.328 eV per atom, from bcc Eu (space group Im-3m, antiferromagnetic in PBE), orthorhombic S₈ (space group Fddd) and O₂ molecules.", "A moment of about 6 μB marks Eu as trivalent, or nearly so. The real trivalent ion has no moment in its ground state, since its orbital moment, which is left out here, cancels its spin. PBE also puts its one empty majority-spin 4f level at or just above the Fermi level, which closes any real gap or makes it far too narrow.", "Magnetism: undecided, since the lowest states are too close to rank with confidence. One has opposed spins and no net moment, and the results here are for another, which is ferromagnetic, with a net moment of 12.00 μB per formula unit (μ₀M = 1.209 T). The moments within atomic spheres, whose radii are about 0.4 of each atom's shortest bond and so grow with it, are Eu 6.04, O3 −0.25 μB.", "This is the lowest state found from 11 collinear starts. On the structure relaxed from parallel spins, rougher runs with fewer k-points give the states these energies in meV per Eu, by the share of Eu–Eu pairs that are opposed: parallel, 0; none at 3.59 Å, none at 3.63 Å and all at 4.48 Å, +1.3; half at 3.59 Å, half at 3.63 Å and half at 4.48 Å, +68; all at 3.59 Å, none at 3.63 Å and all at 4.48 Å, +85. With the full k-points, and relaxed only where that promised a gain, the best other state lies 1.3 meV per Eu higher. The list leaves out further states, from +85 up.", "Band gap (PBE): none, as the valence and conduction bands overlap, by at least 0.14 eV. The density of states at the Fermi level, averaged over about 0.1 eV, is 1.03 per eV per atom. Its spin polarisation is 100%, in favour of the majority spin. It is a half-metal: the minority spin has a gap of 4.84 eV, with the Fermi level 0.99 eV above the gap's lower edge. But PBE puts europium's filled 4f states too high, which often closes a gap, and makes what is said of the two spins unreliable. The electrons here nearly fill whole bands, so the real crystal may well be a semiconductor."], "on_the_method": {"caveats": ["A moment of about 6 μB marks Eu as trivalent, or nearly so. The real trivalent ion has no moment in its ground state, since its orbital moment, which is left out here, cancels its spin. PBE also puts its one empty majority-spin 4f level at or just above the Fermi level, which closes any real gap or makes it far too narrow.", "The density of states at the Fermi level, averaged over about 0.1 eV, is 1.03 per eV per atom. Its spin polarisation is 100%, in favour of the majority spin. It is a half-metal: the minority spin has a gap of 4.84 eV, with the Fermi level 0.99 eV above the gap's lower edge. But PBE puts europium's filled 4f states too high, which often closes a gap, and makes what is said of the two spins unreliable."]}}, "run_times": {"this_calculation": ["PBE single point, 4 runs (18 atoms, spin-polarised): from 10 s (48 k-points) to 26 s (108 k-points, light settings) on 4 vCPUs (AMD EPYC), summing to 72 s.", "PBE single point, 13 runs (spin-polarised): from 8 s (18 atoms, 120 k-points, light settings) to 35 s (36 atoms, 216 k-points) on 16 vCPUs, summing to 3.2 min.", "PBE relaxation (18 atoms, 200 k-points, spin-polarised, 7 steps): 21 s on 16 vCPUs (AMD EPYC).", "PBE single point with band energies, 2 runs (18 atoms, 432 k-points, spin-polarised): 47 s (bands at 12 k-points) and 63 s (bands at 282 k-points) on 16 vCPUs (Intel Xeon).", "Together these used 90 vCPU-minutes."]}}